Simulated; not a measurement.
{"formula": "Cu2InGaTe4", "space_group": "I-4", "property": "Seebeck coefficient against doping and temperature", "of": {"carriers": "electrons"}, "method": {"name": "Boltzmann equation at a constant relaxation time, on HSE06's bands with spin–orbit coupling, as our own script fitted them to its levels and r²SCAN's", "program": "The DFT code and BoltzTraP2 26.3.1", "known_error": "In our tests on 16 doped crystals with gaps under 1 eV in r²SCAN, it missed 66 measured coefficients by 20 μV/K in the median, and nine in ten by under 70."}, "notes": ["BoltzTraP2 interpolated the bands from 194 k-points that symmetry leaves distinct, and misses further points near the edges by about 1 meV.", "Each mass is that of one parabolic band with as many electrons and the same conductivity or Seebeck coefficient.", "The values without an axis are for grains of all orientations side by side.", "While one sign of carrier conducts, the coefficient depends on how the relaxation time changes with energy, and not on its length. The second set of values has scattering in proportion to the density of states, which in doped crystals missed measurements by more, nearly always falling short, and sometimes had the wrong sign.", "Doping only moves the Fermi level in the static crystal's bands, which is crude at 10²¹ per cm³. Phonon drag and polarons are left out, and whether the crystal can be so doped or so heated isn't calculated.", "The remaining notes are on the crystal's structure and ground state.", "r²SCAN+rVV10 puts Cu's and Ag's filled d levels too high, so such a compound's gap is typically 0.6 to 1.1 eV too narrow, and can close.", "With spin–orbit coupling a gap in r²SCAN+rVV10 is usually too narrow, so it needn't be nearer the real one than the gap without."], "caution": "Some of these results are doubtful; see the notes after them.", "structure": {"cell": {"a": 6.096, "c": 12.202}, "sites": [["Cu", "2a", 0, 0, 0], ["Cu", "2c", 0, 0.5, 0.25], ["In", "2b", 0, 0, 0.5], ["Ga", "2d", 0, 0.5, 0.75], ["Te", "8g", 0.2273, 0.2377, 0.1299]], "relaxed_in": "r²SCAN+rVV10", "starting_structure": "a calculated one from the Materials Project"}, "values": {"net_doping_per_cm3": [1e+18, 1e+19, 1e+20, 1e+21], "seebeck_coefficient_microvolt_per_K": {"300 K": [-203, -91, -74, null], "600 K": [-359, -212, -143, null], "900 K": [-506, -329, -204, -101]}, "seebeck_coefficient_with_scattering_by_density_of_states_microvolt_per_K": {"300 K": [-144, -5, 8, null], "600 K": [-239, -67, 28, null], "900 K": [-331, -144, -3, 9]}, "seebeck_coefficient_by_axis_microvolt_per_K": {"a": {"300 K": [-203, -92, -75, null], "600 K": [-363, -217, -147, null], "900 K": [-513, -336, -210, -106]}, "c": {"300 K": [-201, -86, -69, null], "600 K": [-350, -201, -132, null], "900 K": [-487, -310, -186, -81]}}, "conductivity_over_relaxation_time_1e18_per_ohm_m_s": {"300 K": [0.26, 2.0, 11, null], "600 K": [0.19, 1.6, 9.8, null], "900 K": [0.12, 1.1, 8.5, 54]}, "conductivity_over_relaxation_time_by_axis_1e18_per_ohm_m_s": {"a": {"300 K": [0.27, 2.1, 12, null], "600 K": [0.2, 1.7, 11, null], "900 K": [0.13, 1.2, 9.5, 64]}, "c": {"300 K": [0.24, 1.8, 8.5, null], "600 K": [0.16, 1.3, 7.7, null], "900 K": [0.1, 0.91, 6.5, 35]}}, "undoped_seebeck_coefficient_microvolt_per_K": {"600 K": -460, "900 K": -248}, "undoped_seebeck_coefficient_with_scattering_by_density_of_states_microvolt_per_K": {"600 K": -819, "900 K": -527}, "undoped_seebeck_coefficient_by_axis_microvolt_per_K": {"a": {"600 K": -484, "900 K": -280}, "c": {"600 K": -406, "900 K": -171}}, "undoped_conductivity_over_relaxation_time_1e18_per_ohm_m_s": {"600 K": 0.00016, "900 K": 0.0081}, "undoped_conductivity_over_relaxation_time_by_axis_1e18_per_ohm_m_s": {"a": {"600 K": 0.00017, "900 K": 0.0086}, "c": {"600 K": 0.00015, "900 K": 0.0071}}, "undoped_carriers_of_each_sign_per_cm3": {"600 K": 630000000000000.0, "900 K": 4.5e+16}, "fermi_level_above_the_conduction_band_bottom_eV": {"300 K": [0.02, 0.14, 0.29, null], "600 K": [-0.06, 0.08, 0.25, null], "900 K": [-0.19, -0.01, 0.2, 0.48]}, "conductivity_mass_in_electron_masses": {"300 K": [0.11, 0.14, 0.26, null], "600 K": [0.15, 0.18, 0.29, null], "900 K": [0.23, 0.25, 0.33, 0.52]}, "seebeck_mass_in_electron_masses": {"300 K": [0.098, 0.15, 0.55, null], "600 K": [0.18, 0.25, 0.61, null], "900 K": [0.37, 0.43, 0.71, 1.2]}, "highest_power_factor_over_relaxation_time_1e10_W_per_m_K2_s": {"300 K": 9.5, "600 K": 32, "900 K": 56}, "doping_at_that_power_factor_per_cm3": {"300 K": 8e+20, "600 K": 7e+20, "900 K": 7e+20}, "seebeck_coefficient_at_that_power_factor_microvolt_per_K": {"300 K": -42, "600 K": -84, "900 K": -116}, "with_a_coefficient_of_at_least_100_microvolt_per_K": {"highest_power_factor_over_relaxation_time_1e10_W_per_m_K2_s": {"300 K": 1.4, "600 K": 30}, "doping_at_that_power_factor_per_cm3": {"300 K": 6e+18, "600 K": 4e+20}, "seebeck_coefficient_at_that_power_factor_microvolt_per_K": {"300 K": -101, "600 K": -100}}, "gap_of_these_bands_eV": 1.0}, "ground_state": {"method": "r²SCAN+rVV10", "program": "dft", "energy_above_hull_meV_per_atom": 4, "magnetic_order": "none"}, "notes_on_the_results": {"notes": ["The bands are r²SCAN's, corrected by a fit to HSE06's own levels at 35 k-points. Near the edges the fit misses a point that is left out of it by about 5 meV, on average.", "The bands have a gap of 1.00 eV, against a gap of 0.47 eV in r²SCAN with spin–orbit coupling. HSE06 was made self-consistent on a thin k-mesh, which can widen a narrow gap by about 0.05 eV.", "Within 0.3 eV of their bottom, the conduction bands have minima at Γ (one valley) and at the zone-boundary point k = (0.5, 0.5, 0) (2 valleys, 0.19 eV higher). Here k is in the reciprocal axes of the conventional cell. Valleys with a barrier of under 15 meV between them count as one.", "The undoped values hang on the gap, and the coefficient above all on the assumption that electrons and holes have the same relaxation time. At 600 and 900 K they hold only for a perfect crystal, since a real one's defects can outnumber so few carriers. At 600 K the coefficient can be tens of μV/K off, since the sums count no state over 18 kT from the Fermi level. At 300 K the gap is too wide for the sums to give them.", "A null Seebeck coefficient at one doping is where the Fermi level would lie over 0.5 eV beyond the gap, which wasn't calculated.", "The highest power factor is sought among the dopings of 10¹⁷ to 10²¹ per cm³ that give the coefficient the carriers' own sign, and leave the Fermi level within 0.5 eV of the gap. At 300 K it is still rising at one of those limits. At 300 and 600 K its coefficient is under 100 μV/K in size, so the carriers' own conduction of heat would leave a poor thermoelectric."]}, "run_times": {"this_property": ["r²SCAN single point, 2 runs (8 atoms): 5 s (4×4×4 k-mesh) and 12 s (200 k-points) on 4 vCPUs (AMD EPYC 9R45).", "r²SCAN single point with band energies, 2 runs (8 atoms, 5×5×5 k-mesh): 9 s (bands at 3 k-points) and 25 s (bands at 97 k-points) on 4 vCPUs (Intel Xeon 6975P-C).", "r²SCAN+SOC single point with band energies, 7 runs (8 atoms, 75 k-points): from 10 s (bands at 5 k-points) to 40 s (bands at 112 k-points) on 16 vCPUs (AMD EPYC), summing to 2.3 min.", "Gaussian-process model of a hybrid's correction to the bands, 3 runs: 2 s each on 4 vCPUs (AMD EPYC), summing to 6 s.", "HSE06+SOC single point with band energies, 2 runs (8 atoms, 16 k-points, light settings): 2.2 min (bands at 12 k-points) and 2.3 min (bands at 18 k-points) on 16 vCPUs (AMD EPYC).", "BoltzTraP2, band interpolation and Boltzmann transport (8 atoms, 14 bands, 194 irreducible k-points): 10 s on 4 vCPUs (AMD EPYC).", "BoltzTraP2, band interpolation and search for valleys (8 atoms, 14 bands, 194 irreducible k-points): 8 s on 4 vCPUs (AMD EPYC).", "Together these used 1.9 vCPU-hours."]}}